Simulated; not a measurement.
{"formula": "MnAlGeO5", "space_group": "Pnnm", "property": "Bader charges", "method": {"name": "r²SCAN+U (U = 1.7 eV on Mn), with Bader's analysis of the density", "program": "our DFT code", "known_error": "In our tests on over 100 crystals, our DFT code's and VASP's mean charges of an element differed by 0.01 e in the median, and by about 0.3 e at most, in perchlorates, where our DFT code's match a calculation with all the electrons."}, "notes": ["Sites are numbered by element in the order of the structure's list, and are given only where an element's atoms differ by 0.05 e or more.", "A Bader charge is not an oxidation state: in a salt it's usually smaller, and in an alloy it also counts how the atoms share the space.", "Our own script averages the atoms' charges, and gives any maximum of the density on a bond between two like atoms of a non-metal or metalloid to those atoms.", "The remaining notes are on the crystal's structure and ground state.", "In our tests on oxides, the gap in r²SCAN with a U missed measured ones by 0.5 eV on average, and was about as often too wide as too narrow.", "r²SCAN+U can choose the wrong magnetic order, or give one to a crystal that really has none."], "values": {"mean_charges_e": {"Mn": 1.86, "Al": 2.59, "Ge": 2.52, "O": -1.39}, "charges_of_unlike_sites_e": {"O1": -1.33, "O2": -1.5, "O3": -1.26, "O4": -1.44}, "mean_basin_volumes_Å3": {"Mn": 8.1, "Al": 3.5, "Ge": 7.4, "O": 14.9}}, "structure": {"cell": {"a": 8.201, "b": 8.265, "c": 5.746}, "sites": [["Mn", "4e", 0, 0, 0.2439], ["Al", "4g", 0.1207, 0.364, 0], ["Ge", "4g", 0.2501, 0.7478, 0], ["O", "4g", 0.0654, 0.1408, 0], ["O", "4g", 0.0998, 0.5968, 0], ["O", "4g", 0.4345, 0.6371, 0], ["O", "8h", 0.2484, 0.8656, 0.2498]], "relaxed_in": "r²SCAN+U (U = 1.7 eV on Mn)", "starting_structure": "a guess, made by putting other elements into another crystal's structure, and relaxing or resizing it with learned potentials"}, "ground_state": {"method": "r²SCAN+U", "program": "our DFT code", "energy_above_hull_meV_per_atom": 0, "magnetic_order": "antiferromagnetic"}, "notes_on_the_results": {"notes": ["The basins leave out 4% of the cell, where the density is under 0.001 electrons per bohr³."]}, "run_times": {"this_property": ["Our DFT code, r²SCAN+U single point with Bader charges (32 atoms, 120 k-points, spin-polarised): 80 s on 16 vCPUs (AMD EPYC)."]}}